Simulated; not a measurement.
{"formula": "Mg8CoGa2", "space_group": "C2/m", "property": "orbital make-up of the electronic states", "method": {"name": "r²SCAN, with Löwdin's projections of the states", "program": "our DFT code", "known_error": "In our tests on 61 crystals, our DFT code and VASP agreed within 0.05 eV on a centre and 1 point on a share nine times in ten, but another choice of orbitals often changes a share by 10 to 60% of itself, and typically moves a centre by 0.1 eV, or by 0.3 for an early metal's d and 0.7 for a metal's p."}, "notes": ["Our DFT code projects the states on free atoms' orbitals, made orthogonal by Löwdin's method, and our own script averages over energy, so counts and shares are approximate.", "A shell's centre is the mean energy of the middle 80% of its filled states, over all its element's atoms, and its marks are the means around their 10% and 90% points. Its count includes its share of the bonds, so a formally empty shell has one too.", "Energies are from the Fermi level, and states are counted down to −12 eV, or −17 for Ga 4s and Ga 4p. A shell may have gaps between its marks, so its centre is a mean and needn't be a level. Weight in a distant band can pull a mark far out, and the centre too.", "Densities of states are of both spins, and are converged to about 5%, except beside narrow peaks and in dips. Those at the Fermi level are averaged over about 0.1 eV, so beside a steep edge they take in its tail.", "The remaining notes are on the crystal's structure and ground state.", "r²SCAN puts the magnetic metals Cr, Fe and Co too low in energy beside many of their compounds, so one that has been made can seem unstable, most of all where that element is among its competing phases.", "r²SCAN can give a metal moments that are too large, or that the real one lacks, and can choose the wrong order."], "caution": "Some of these results are doubtful; see the notes after them.", "structure": {"cell": {"a": 15.43, "b": 4.562, "c": 6.702, "beta": 113.48}, "sites": [["Mg", "4i", 0.0991, 0, 0.4338], ["Mg", "4i", 0.1609, 0, 0.9293], ["Mg", "4i", 0.3145, 0, 0.7389], ["Mg", "4i", 0.4783, 0, 0.209], ["Co", "2a", 0, 0, 0], ["Ga", "4i", 0.3188, 0, 0.3224]], "relaxed_in": "r²SCAN", "starting_structure": "a calculated one from the Alexandria database"}, "values": {"filled_shells": {"Co 3d": {"electrons_per_atom": 8.0, "centre_eV": -2.16, "lower_mark_eV": -3.3, "upper_mark_eV": -0.9}, "Ga 4s": {"electrons_per_atom": 1.7, "centre_eV": -6.37, "lower_mark_eV": -8.2, "upper_mark_eV": -2.5}, "Ga 4p": {"electrons_per_atom": 3.8, "centre_eV": -2.42, "lower_mark_eV": -4.8, "upper_mark_eV": -0.5}}, "states_at_the_fermi_level_per_eV_per_atom": 0.35, "mean_states_per_eV_per_atom_in_ranges_from_the_fermi_level": {"−1.5 to 0 eV": 0.47, "−0.3 to 0 eV": 0.39, "0 to 0.3 eV": 0.35, "0 to 1.5 eV": 0.37}, "shares_at_the_fermi_level_percent": {"Ga 4p": 32, "Co 3d": 20, "Ga 4s": 2, "the rest": 46}, "states_at_the_fermi_level_per_eV_per_atom_of_its_element": {"Co 3d": 0.75, "Ga 4s": 0.038, "Ga 4p": 0.62}}, "ground_state": {"method": "r²SCAN", "program": "our DFT code", "energy_above_hull_meV_per_atom": 83, "magnetic_order": "antiferromagnetic"}, "notes_on_the_results": {"notes": ["Within 1.5 eV of the Fermi level the density of states, per eV and atom and averaged over about 0.1 eV, is highest (0.71) at −1.45 eV. Within 1.5 eV of the Fermi level it is lowest (0.34) at +0.50 eV.", "The rest of the states lies in shells that aren't named, such as most elements' outer s, or in no orbital, as between the atoms. At the Fermi level it is so large that the named shells are a poor description. Most metals' empty p shells aren't projected on, so their neighbours' counts and shares take in part of that weight."]}, "run_times": {"this_property": ["Our DFT code, r²SCAN single point with density of states (22 atoms, 120 k-points, 880-point k-mesh for the density of states, spin-polarised): 5.5 min on 16 vCPUs (AMD EPYC)."]}}